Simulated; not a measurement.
{"film": "amorphous In–Sn–Zn oxide (In:Sn:Zn = 4:1:1)", "defect": "one added H", "method": "Plane-wave PAW DFT in our DFT code, at the one k-point (¼, ¼, ¼) and at the film's own fixed lattice. r²SCAN found the structures, with the middle of a smooth cutoff at 330 eV in the searches and then at 540 eV. HSE06, DD-PBE0 and HISS are single points at those structures, at 510 eV. DD-PBE0 has 1/ε∞ = 0.248 of exact exchange, by the film's calculated ε∞, and HISS is a double range-separated hybrid. An even number of electrons was relaxed without spin, and then tested for a lower magnetic state in r²SCAN, but in the hybrids only at saddles with a narrow gap. \"HSE06, relaxed\" is no single point, but has each structure converged again in HSE06. At each charge DFT relaxed starting structures about the site, and for a full shell that stayed there a learned potential proposed more. The lowest form at the site was taken, which needn't be the lowest in the cell. Where hops were searched, it then settled, step by step, into any lower minimum that it reaches with its electrons kept, either over less than 0.2 eV or, if that minimum is no hop away, by a way no higher than its lowest hop. Values are for the settled form unless they say otherwise. H was searched throughout one sphere, of radius 3.5 Å about an O, so its forms lie at different places. At +1 it's a hydroxyl. At −1 it was searched as H⁻ on metal, and separately as a hydroxyl beside two electrons that metals trap within 4.2 Å of the H, and a level takes the lower of those in each method unless it says otherwise. That second search mostly began by drawing two metals together as the O between them made way, or by making room for a lone pair on any Sn, Sb or Ge. It had no learned potential, hops or settling, so how fast its form arises is unknown, and charge 0 wasn't started from it. A formation energy has the Fermi level at the conduction edge, counts O from ½O₂ and H from ½H₂ at rest, and has Kumagai and Oba's correction for a charge's images. A level (q/q′) is the Fermi level at which those charges tie. Levels are counted from the same method's conduction edge in the perfect cell, with its atoms at rest, so a negative one is in the gap and a positive one in the band. A hop moves an O or H by over 1.5 Å to another site, or changes what an H is bonded to. It keeps any trapped electrons at every minimum and saddle on its way, and in r²SCAN has a barrier back of at least 0.15 eV. Its barrier is r²SCAN's highest saddle over the start, with no zero-point energy or correction for images. Where it has several, those within 0.1 eV of that one were tested too, and some lower ones, as where its prefactor is large. Its rate adds the waiting time over any of them that lengthens the wait by a quarter or more in some method. An untested one may still be the slowest. A rate is along that one way, and counts no time in any minimum but the start. A hop's end may fall further. A single hop may be undone, so these aren't the activation energies of diffusion. Rates are from harmonic transition-state theory with quantum modes and no thermal expansion, times Skodje and Truhlar's tunnelling factor for a parabolic barrier. A prefactor is one saddle's rate divided by exp(−barrier/kT), so it includes the zero-point energy, which the barrier leaves out. Every method's rate has r²SCAN's prefactor, in which any other mode within 15 cm⁻¹ of zero counts as 15. A site that has no such form, as one that traps nothing, has no value. A hop is a site's lowest of its sort in r²SCAN, even where the defect would sooner ionise. A site has no value where none of that sort was converged, and may have none where its search suggests a lower one, so those that have one needn't be typical. Nor has it one in a method in which the hop is shallow, with a filled level at its start or a counted saddle over the conduction edge or within 0.3 eV of it. Two sites of a cell that give the same values, as where they lead to one form, count once. Each quantity is over the sites that have it in all the methods shown, and a method that lacks over a fifth of its sites isn't shown. Sites are grouped by the metals about the vacant site, the hydroxyl's O or the hydride, and for a level about the O that was taken out.", "film's_making": "The film is modelled by 6 cubic and periodic cells of 150 atoms, with no surface and no hydrogen of their own. They're fully oxidised (In at +3, Sn at +4, Zn at +2), so no cation dopes them, and they have no carriers. A learned potential cooled each from a melt, at 30 K/ps from 1,900 to 700 K, at no pressure. Its cations began mixed at random, and cells so small can't show whether they would separate. r²SCAN relaxed the cells to zero pressure, though a cube keeps a shear stress, mostly of 1 to 2 GPa, and aged them: it put a vacancy (neutral, and +2) or a proton at each O, or a hydride beside each metal atom, relaxed, undid that and relaxed again, and kept forms that were over 0.04 eV lower with no O–O or metal–metal bond. A wider search can still find lower ones. A sputtered or ALD film isn't made so, and its structure may differ.", "known_errors": {"levels": "A random sample of defects was repeated, across some tens of amorphous oxides of In or Sn with various other cations. At the same structures, 34 r²SCAN levels differed in VASP by 0.03 eV, and 70 formation energies by 0.05 (root mean squares; 2 and 4% of the gap). From each method's conduction edge, 136 levels lay on average 0.53 eV higher in r²SCAN than in the RPA with G₀W₀'s edge, and 0.38 higher in HSE06 (20 and 14% of G₀W₀'s gap). DD-PBE0's and HISS's differed from the RPA's by 2 and 4% of it (root mean squares), though their gaps are 19 and 23% wider. None of those was a one-electron level, or that of a hydroxyl's own search. At 16 sites in ten oxides with other cations than In, Ga and Zn, about 50% more starts were added to r²SCAN's search for a hydroxyl at −1. Fourteen kept their energy within 0.05 eV. One came out 0.09 eV higher, and one 0.74 lower, which lowers its level by about a third of r²SCAN's gap. The following tests are of the same methods in amorphous In–Ga–Zn oxides. At 34 sites r²SCAN's search was repeated with twice the effort and another seed. Of their 60 forms, 49 kept their energy within 0.05 eV. Seven came out lower, by up to 0.4 eV (about 30% of r²SCAN's gap), and four higher, by up to 0.75. Forms in five compositions were relaxed again in cells eight times as large, in r²SCAN at the lower cutoff and with no new search. Some bare vacancies then gave their electrons to the band, and fell by 0.4 to 1.5 eV (30% of r²SCAN's gap or more), so the small cell can hold forms that a film wouldn't. They were all three neutral ones whose filled level lay within 0.3 eV of the conduction edge, three of 13 from there to 0.7, and seven of nine at +1 within 0.6, but none of 13 deeper forms. With electrons kept at the defect, 39 levels moved by 0.05 eV (root mean square; 4% of that gap), and 81 formation energies by 0.06, but 20 others, in which more than five atoms move over 0.5 Å, by 0.18 (15%). Those tests were made before the hydroxyl was searched at −1. With about twice the starts its energy stayed within 0.05 eV at 17 of 24 sites, fell at six, by up to 0.3 eV (about 25% of r²SCAN's gap), and rose at one, by 0.4. A site then also starts from the whole cell's other minima, which lowered about one in eight, by a median of 0.3 eV and up to 1.2. Others may be missed by as much. In cells eight times as large, 20 forms with two electrons trapped beside one H were relaxed again too. Five of the nine whose filled level lay over r²SCAN's conduction edge or within 0.3 eV of it gave them to the band, but none of 11 deeper ones. With their electrons kept, their levels moved by 0.05 eV (root mean square; 3% of r²SCAN's gap). With the hydroxyl, 13 r²SCAN levels differed in VASP by 0.02 eV (2% of the gap), and 11 lay on average 0.57 eV over the RPA's, HSE06's 0.36 over, DD-PBE0's 0.04 under and HISS's 0.06 over (19, 12, 1 and 2% of G₀W₀'s gap). The correction for images puts its whole charge at the H, which by a model of two point charges lowers its level by about 0.02 eV.", "hops": "A random sample of defects was repeated, across some tens of amorphous oxides of In or Sn with various other cations. At the same structures, 55 r²SCAN barriers differed in VASP by 0.04 eV (root mean square; 5% of their mean). Against the RPA at the same structures, 227 barriers differed by 14% of their mean in r²SCAN, 8% in HSE06, 7% in DD-PBE0 and 18% in HISS (root mean squares). On average r²SCAN's were 7% lower, and HISS's 7% higher. The following tests are of the same methods in amorphous In–Ga–Zn oxides, and not in this film. At 34 sites r²SCAN's search was repeated with twice the effort and another seed. Of their 50 lowest barriers, 37 stayed within 0.05 eV. The rest moved by a median of 24%, and three several-fold, mostly as the defect began in another form. At the full cutoff and with opposite finite differences, 12 hops' r²SCAN prefactors moved by 0.08 of a decade (root mean square; 20%), but the harmonic approximation itself wasn't tested. Converged again in cells eight times as large, in r²SCAN at the lower cutoff, 61 barriers moved by 0.10 eV (root mean square; 12% of their mean), and most where the defect rearranges the film widely. Nine more had saddles whose filled level lay over r²SCAN's conduction edge or within 0.3 eV of it, and at least four of those ionised. Even with their electrons kept at the defect, the nine fell by 25% on average (17% in HSE06 at those structures), and two by over 75%. "}, "lab_check": {"levels": "Nothing that this method gives for defects in this film has been checked against measurements. Against six measured amorphous oxides with Sn or Mg, HSE06's gaps were on average 31% too narrow, and HISS's and DD-PBE0's 12 and 15% off (root mean squares). What follows is of the same method in oxides of In, Ga and Zn alone. We found no measured thermodynamic level or formation energy of this defect in an amorphous film, so those and their trends with composition are unchecked. r²SCAN and HSE06 make H a shallow donor in crystalline ZnO, In₂O₃ and β-Ga₂O₃, as H or muonium is observed to be, while DD-PBE0 and HISS put its (+1/−1) level 0.3 eV under β-Ga₂O₃'s conduction edge. In dense amorphous InGaZnO₄ each method makes the lowest H⁺ stabler than the lowest H⁻ up to the conduction edge, in all eight cells, and in HSE06 no neutral atom was stable at any of 58 sites, as measured carriers and muons imply. A hydroxyl beside two trapped electrons, which was searched after that check, is stabler than the cell's lowest H⁺ at the edge in one of them in DD-PBE0 and HISS, and in none in r²SCAN or HSE06. With no bar set, H⁻'s filled level there (at the 50 or so sites where it stood out from the valence band) was on average 27% shallower in HSE06 than a measured state that grows with H but may be OH's, and 3 to 6% deeper in HISS and DD-PBE0. Five of hydrogen's harmonic wavenumbers in crystalline ZnO and In₂O₃ were 5.3% from measured ones in r²SCAN (root mean square, with the stretches' anharmonicity taken out), which just misses our bar of 5%. HSE06's gap of amorphous InGaZnO₄ is 21% under measured ones, and DD-PBE0's and HISS's are 8 to 9% over.", "hops": "Nothing that this method gives for defects in this film has been checked against measurements. Against six measured amorphous oxides with Sn or Mg, HSE06's gaps were on average 31% too narrow, and HISS's and DD-PBE0's 12 and 15% off (root mean squares). What follows is of the same method in oxides of In, Ga and Zn alone. We found no measurement of single hops in a film, or of H⁻'s, so only H⁺'s long-range diffusion was tested. For H⁺ in crystalline In₂O₃, HSE06's diffusivity at 450 °C was 6 times the measured one, within our bar of 30 times, but its activation energy was 44% (0.21 eV) too high, which misses our bar of 25%. In amorphous InGaZnO₄, HSE06's diffusivity (a geometric mean of eight cells) was off from four measured ones by a factor of 12 (from the logarithms' root mean square), within the bar of 30, being about 12 times too low at 100 °C and 19 times too high at 400. Its activation energy was 54% (0.44 eV) over the slope through those four, which misses the bar of 25%, and the other methods' were 46 to 68% over. The search was widened after the first comparison, in which HSE06 had a factor of 14 and 61%. The four are from one study, by way of a later paper's figure, of films rich in H whose ratio we took to be 1:1:1, and don't lie on one line: deuterium's slope up to 200 °C is 0.89 eV, and H's from 300 °C is 1.29. In crystalline ZnO, where we set no bar as measured slopes disagree, HSE06's diffusivity at 300 °C was about 85 times two measured ones, which traps may lower. Models of films' anneals and transistors' drift that were built on like calculations have missed their tests against measurements."}, "density_g/cm³": 6.72, "sites": "18 in 6 cells, each chosen at random, apart from its cell's others", "of_which_are_in_a_lower_form_of_their_cell,_to_which_the_defect_led,_and_needn't_be_typical": 1, "mean_gap_eV": {"r²SCAN": 0.96, "HSE06": 1.97, "DD-PBE0": 2.63, "HISS": 2.87, "HSE06, relaxed": 2.05}, "sites_that_trap_no_further_electrons_in_r²SCAN,_which_alone_searched_them": 0, "other_sites_by_their_stable_charge_at_the_conduction_edge,_before_any_hop": {"r²SCAN": {"+1": 18}, "HSE06": {"+1": 18}, "DD-PBE0": {"+1": 18}, "HISS": {"+1": 18}, "HSE06, relaxed": {"+1": 18}}, "sites_whose_lowest_way_out_found_in_r²SCAN_is_to_ionise,_by_charge": {"−1": 9}, "the level (+1/−1) from the conduction edge, in eV": {"sites": 18, "mean": {"r²SCAN": 1.17, "HSE06": 1.06, "DD-PBE0": 0.77, "HISS": 0.76, "HSE06, relaxed": 1.01}, "standard_deviation": {"r²SCAN": 0.26, "HSE06": 0.26, "DD-PBE0": 0.26, "HISS": 0.27, "HSE06, relaxed": 0.26}, "least": {"r²SCAN": 0.71, "HSE06": 0.58, "DD-PBE0": 0.28, "HISS": 0.23, "HSE06, relaxed": 0.54}, "most": {"r²SCAN": 1.75, "HSE06": 1.67, "DD-PBE0": 1.37, "HISS": 1.34, "HSE06, relaxed": 1.64}, "note": "At 13 of those 18 sites it rests on a form that is shallow in r²SCAN, with a filled level over the conduction edge or within 0.3 eV of it, and half or more of such forms ionised in a larger cell of an In–Ga–Zn oxide."}, "the level (+1/−1) from the conduction edge once each charge has made the most downhill of its lowest few hops, if any, in eV": {"sites": 18, "mean": {"r²SCAN": 1.2, "HSE06": 1.08, "DD-PBE0": 0.79, "HISS": 0.78, "HSE06, relaxed": 1.03}, "standard_deviation": {"r²SCAN": 0.26, "HSE06": 0.26, "DD-PBE0": 0.26, "HISS": 0.26, "HSE06, relaxed": 0.26}, "least": {"r²SCAN": 0.71, "HSE06": 0.58, "DD-PBE0": 0.28, "HISS": 0.23, "HSE06, relaxed": 0.54}, "most": {"r²SCAN": 1.71, "HSE06": 1.56, "DD-PBE0": 1.27, "HISS": 1.2, "HSE06, relaxed": 1.53}, "note": "At 13 of those 18 sites it rests on a form that is shallow in r²SCAN, with a filled level over the conduction edge or within 0.3 eV of it, and half or more of such forms ionised in a larger cell of an In–Ga–Zn oxide."}, "the formation energy at charge +1, in eV": {"sites": 18, "mean": {"r²SCAN": -1.29, "HSE06": -1.19, "DD-PBE0": -0.9, "HISS": -0.87, "HSE06, relaxed": -1.14}, "standard_deviation": {"r²SCAN": 0.27, "HSE06": 0.28, "DD-PBE0": 0.28, "HISS": 0.33, "HSE06, relaxed": 0.27}, "least": {"r²SCAN": -1.83, "HSE06": -1.71, "DD-PBE0": -1.42, "HISS": -1.6, "HSE06, relaxed": -1.67}, "most": {"r²SCAN": -0.78, "HSE06": -0.71, "DD-PBE0": -0.41, "HISS": -0.37, "HSE06, relaxed": -0.68}, "HSE06's_mean_by_the_metals": {"In2": "-1.00 at 3 sites", "In2Zn": "-1.26 at 6 sites", "In3": "-1.10 at 5 sites"}}, "the formation energy at charge −1, in eV": {"sites": 18, "mean": {"r²SCAN": 1.06, "HSE06": 0.93, "DD-PBE0": 0.64, "HISS": 0.66, "HSE06, relaxed": 0.88}, "standard_deviation": {"r²SCAN": 0.54, "HSE06": 0.53, "DD-PBE0": 0.54, "HISS": 0.56, "HSE06, relaxed": 0.53}, "least": {"r²SCAN": 0.0, "HSE06": -0.08, "DD-PBE0": -0.39, "HISS": -0.45, "HSE06, relaxed": -0.13}, "most": {"r²SCAN": 2.51, "HSE06": 2.42, "DD-PBE0": 2.12, "HISS": 2.09, "HSE06, relaxed": 2.38}, "note": "At 13 of those 18 sites it rests on a form that is shallow in r²SCAN, with a filled level over the conduction edge or within 0.3 eV of it, and half or more of such forms ionised in a larger cell of an In–Ga–Zn oxide."}, "the highest filled Kohn–Sham level with over 8% on H, where that is near or over the valence edge, at charge −1, from the conduction edge, in eV": {"sites": 12, "mean": {"r²SCAN": -0.63, "HSE06": -1.42, "DD-PBE0": -2.09, "HISS": -2.2, "HSE06, relaxed": -1.5}, "standard_deviation": {"r²SCAN": 0.13, "HSE06": 0.15, "DD-PBE0": 0.15, "HISS": 0.16, "HSE06, relaxed": 0.13}, "least": {"r²SCAN": -0.87, "HSE06": -1.7, "DD-PBE0": -2.37, "HISS": -2.43, "HSE06, relaxed": -1.69}, "most": {"r²SCAN": -0.39, "HSE06": -1.2, "DD-PBE0": -1.86, "HISS": -1.97, "HSE06, relaxed": -1.32}, "note": "It leaves out any site whose level is buried in the valence band in one of these methods, and so may be too shallow."}, "the trapped electrons' Kohn–Sham level, where it's the highest filled one, at charge −1, from the conduction edge, in eV": {"sites": 18, "mean": {"r²SCAN": -0.08, "HSE06": -0.57, "DD-PBE0": -1.2, "HISS": -1.06, "HSE06, relaxed": -0.72}, "standard_deviation": {"r²SCAN": 0.32, "HSE06": 0.41, "DD-PBE0": 0.43, "HISS": 0.51, "HSE06, relaxed": 0.34}, "least": {"r²SCAN": -0.8, "HSE06": -1.45, "DD-PBE0": -2.1, "HISS": -2.1, "HSE06, relaxed": -1.5}, "most": {"r²SCAN": 0.44, "HSE06": 0.14, "DD-PBE0": -0.45, "HISS": -0.15, "HSE06, relaxed": -0.17}, "note": "It leaves out any site whose level is buried in the valence band in one of these methods, and so may be too shallow. At 14 of those 18 sites it rests on a form that is shallow in r²SCAN, with a filled level over the conduction edge or within 0.3 eV of it, and half or more of such forms ionised in a larger cell of an In–Ga–Zn oxide."}, "the level (+1/−1) from the conduction edge with H⁻ alone at −1, in eV": {"sites": 17, "mean": {"r²SCAN": 1.49, "HSE06": 1.38, "DD-PBE0": 1.08, "HISS": 1.0, "HSE06, relaxed": 1.33}, "standard_deviation": {"r²SCAN": 0.21, "HSE06": 0.21, "DD-PBE0": 0.21, "HISS": 0.23, "HSE06, relaxed": 0.21}, "least": {"r²SCAN": 1.11, "HSE06": 1.01, "DD-PBE0": 0.71, "HISS": 0.58, "HSE06, relaxed": 0.97}, "most": {"r²SCAN": 1.78, "HSE06": 1.67, "DD-PBE0": 1.37, "HISS": 1.34, "HSE06, relaxed": 1.64}}, "the formation energy at charge −1 with H⁻ alone, in eV": {"sites": 16, "mean": {"r²SCAN": 1.69, "HSE06": 1.57, "DD-PBE0": 1.27, "HISS": 1.14, "HSE06, relaxed": 1.52}, "standard_deviation": {"r²SCAN": 0.35, "HSE06": 0.34, "DD-PBE0": 0.35, "HISS": 0.41, "HSE06, relaxed": 0.34}, "least": {"r²SCAN": 1.14, "HSE06": 1.02, "DD-PBE0": 0.72, "HISS": 0.44, "HSE06, relaxed": 0.99}, "most": {"r²SCAN": 2.51, "HSE06": 2.42, "DD-PBE0": 2.12, "HISS": 2.09, "HSE06, relaxed": 2.38}}, "the energy at charge −1 of the hydroxyl beside trapped electrons, over H⁻'s, in eV": {"sites": 17, "mean": {"r²SCAN": -0.61, "HSE06": -0.62, "DD-PBE0": -0.61, "HISS": -0.41, "HSE06, relaxed": -0.62}, "standard_deviation": {"r²SCAN": 0.51, "HSE06": 0.49, "DD-PBE0": 0.5, "HISS": 0.55, "HSE06, relaxed": 0.49}, "least": {"r²SCAN": -1.95, "HSE06": -1.95, "DD-PBE0": -1.95, "HISS": -1.99, "HSE06, relaxed": -1.95}, "most": {"r²SCAN": 0.1, "HSE06": 0.11, "DD-PBE0": 0.11, "HISS": 0.37, "HSE06, relaxed": 0.12}, "note": "At 14 of those 17 sites it rests on a form that is shallow in r²SCAN, with a filled level over the conduction edge or within 0.3 eV of it, and half or more of such forms ionised in a larger cell of an In–Ga–Zn oxide."}, "the barrier of the lowest hop found at charge +1 (the proton moves to another O), in eV": {"sites": 17, "mean": {"r²SCAN": 0.54, "HSE06": 0.56, "DD-PBE0": 0.56, "HISS": 0.62, "HSE06, relaxed": 0.55}, "standard_deviation": {"r²SCAN": 0.21, "HSE06": 0.21, "DD-PBE0": 0.21, "HISS": 0.24, "HSE06, relaxed": 0.21}, "least": {"r²SCAN": 0.25, "HSE06": 0.3, "DD-PBE0": 0.3, "HISS": 0.24, "HSE06, relaxed": 0.29}, "most": {"r²SCAN": 1.02, "HSE06": 1.04, "DD-PBE0": 1.04, "HISS": 1.13, "HSE06, relaxed": 1.04}, "HSE06's_mean_by_the_metals": {"In2Zn": "0.51 at 5 sites", "In3": "0.47 at 5 sites"}}, "log10 of the rate per second of the lowest hop found at charge +1 (the proton moves to another O), at 100 °C": {"sites": 17, "mean": {"r²SCAN": 6.7, "HSE06": 6.6, "DD-PBE0": 6.6, "HISS": 5.8, "HSE06, relaxed": 6.7}, "standard_deviation": {"r²SCAN": 2.9, "HSE06": 2.9, "DD-PBE0": 2.9, "HISS": 3.1, "HSE06, relaxed": 3.0}}, "log10 of the rate per second of the lowest hop found at charge +1 (the proton moves to another O), at 250 °C": {"sites": 17, "mean": {"r²SCAN": 8.5, "HSE06": 8.4, "DD-PBE0": 8.4, "HISS": 7.9, "HSE06, relaxed": 8.4}, "standard_deviation": {"r²SCAN": 2.1, "HSE06": 2.1, "DD-PBE0": 2.1, "HISS": 2.2, "HSE06, relaxed": 2.1}}, "log10 of the rate per second of the lowest hop found at charge +1 (the proton moves to another O), at 400 °C": {"sites": 17, "mean": {"r²SCAN": 9.4, "HSE06": 9.4, "DD-PBE0": 9.4, "HISS": 9.0, "HSE06, relaxed": 9.4}, "standard_deviation": {"r²SCAN": 1.7, "HSE06": 1.6, "DD-PBE0": 1.6, "HISS": 1.7, "HSE06, relaxed": 1.7}, "note": "At 1 of the 18 sites the hop is too fast for the theory in some method, and the mean takes its formula's rate all the same, up to kT/h."}, "the barrier of the lowest hop found at charge −1 (H moves among the metals), in eV": {"sites": 14, "mean": {"HSE06": 0.75, "DD-PBE0": 0.76, "HISS": 0.84, "HSE06, relaxed": 0.75}, "standard_deviation": {"HSE06": 0.3, "DD-PBE0": 0.3, "HISS": 0.34, "HSE06, relaxed": 0.29}, "least": {"HSE06": 0.31, "DD-PBE0": 0.31, "HISS": 0.32, "HSE06, relaxed": 0.31}, "most": {"HSE06": 1.35, "DD-PBE0": 1.36, "HISS": 1.61, "HSE06, relaxed": 1.31}, "note": "In r²SCAN the defect would probably ionise first at 5 of them, and the hop is shallow at 4 of them, where a larger cell would probably lower its barrier."}, "log10 of the rate per second of the lowest hop found at charge −1 (H moves among the metals), at 100 °C": {"sites": 14, "mean": {"HSE06": 3.4, "DD-PBE0": 3.4, "HISS": 2.3, "HSE06, relaxed": 3.5}, "standard_deviation": {"HSE06": 3.8, "DD-PBE0": 3.8, "HISS": 4.3, "HSE06, relaxed": 3.7}}, "log10 of the rate per second of the lowest hop found at charge −1 (H moves among the metals), at 250 °C": {"sites": 14, "mean": {"HSE06": 6.2, "DD-PBE0": 6.2, "HISS": 5.4, "HSE06, relaxed": 6.3}, "standard_deviation": {"HSE06": 2.7, "DD-PBE0": 2.7, "HISS": 3.0, "HSE06, relaxed": 2.6}}, "log10 of the rate per second of the lowest hop found at charge −1 (H moves among the metals), at 400 °C": {"sites": 14, "mean": {"HSE06": 7.8, "DD-PBE0": 7.8, "HISS": 7.2, "HSE06, relaxed": 7.8}, "standard_deviation": {"HSE06": 2.0, "DD-PBE0": 2.0, "HISS": 2.2, "HSE06, relaxed": 2.0}}, "the barrier of the lowest hop found at charge −1 (from H on metal to a hydroxyl), in eV": {"sites": 5, "mean": {"HSE06": 0.84, "DD-PBE0": 0.85, "HISS": 1.06, "HSE06, relaxed": 0.83}, "standard_deviation": {"HSE06": 0.36, "DD-PBE0": 0.36, "HISS": 0.41, "HSE06, relaxed": 0.34}, "least": {"HSE06": 0.4, "DD-PBE0": 0.41, "HISS": 0.59, "HSE06, relaxed": 0.4}, "most": {"HSE06": 1.12, "DD-PBE0": 1.13, "HISS": 1.44, "HSE06, relaxed": 1.12}, "note": "In r²SCAN the defect would probably ionise first at 2 of them, and the hop is shallow at 4 of them, where a larger cell would probably lower its barrier."}, "log10 of the rate per second of the lowest hop found at charge −1 (from H on metal to a hydroxyl), at 100 °C": {"sites": 5, "mean": {"HSE06": 3.5, "DD-PBE0": 3.4, "HISS": 0.5, "HSE06, relaxed": 3.6}, "standard_deviation": {"HSE06": 4.2, "DD-PBE0": 4.2, "HISS": 4.8, "HSE06, relaxed": 3.9}}, "log10 of the rate per second of the lowest hop found at charge −1 (from H on metal to a hydroxyl), at 250 °C": {"sites": 5, "mean": {"HSE06": 6.4, "DD-PBE0": 6.3, "HISS": 4.3, "HSE06, relaxed": 6.4}, "standard_deviation": {"HSE06": 2.9, "DD-PBE0": 2.9, "HISS": 3.3, "HSE06, relaxed": 2.7}}, "log10 of the rate per second of the lowest hop found at charge −1 (from H on metal to a hydroxyl), at 400 °C": {"sites": 5, "mean": {"HSE06": 8.0, "DD-PBE0": 8.0, "HISS": 6.4, "HSE06, relaxed": 8.1}, "standard_deviation": {"HSE06": 2.1, "DD-PBE0": 2.1, "HISS": 2.4, "HSE06, relaxed": 2.0}}}